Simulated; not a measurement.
{"defect": "Cl in place of O", "place": "2.0 Å from the electrode's outer plane at interface 1", "stack": "amorphous Al₂O₃ between Ru(0001) electrodes", "series": ["Cl in place of O, in a stack of amorphous Al₂O₃ between Ru(0001) electrodes, by its depth", "Impurities in place of O at interface 1, in a stack of amorphous Al₂O₃ between Ru(0001) electrodes, by the element", "Cl in place of O at the interface, for amorphous Al₂O₃ between electrodes, by the electrode"], "model": "The clean cell has 215 atoms and an area of 95 Å², with sides of 9.8 and 9.8 Å. It repeats the electrode and the oxide with no vacuum, so it's a shorted capacitor with two interfaces, whose outer planes of metal are 18.9 Å apart. The electrode is 5 atomic planes of hcp Ru(0001). It has r²SCAN's lattice. The oxide has its exact formula, with no further oxygen for the electrode. So thin a glass lies partly in layers along the electrodes. The learned potential PET-MAD melted the oxide and cooled it over 19 ps to its bulk's density, with springs that kept the electrode whole and the layers from mixing. r²SCAN took the lowest of 3 such stacks, tried 14 local disturbances on it (none of the last round lowered it by over 0.06 eV), and relaxed its atoms and period. It is one model, and a real interface has many structures. A barrier comes from a straight line through the oxide's inner potentials, extended towards the metal, though in a glass they can bend. ", "method": "Plane-wave PAW DFT, with waves that fade out about a cutoff of 510 eV and end at 561, a shifted 2×2×1 k-mesh and 0.2 eV of Gaussian smearing, extrapolated to none. The meta-GGA r²SCAN relaxed all the atoms. The screened hybrid HSE06, the meta-GGA LAK and the GGA PBEsol are single points on its structures. Each functional's last run had a search for lower electronic states, and a free spin unless a note says otherwise. A hybrid gives the oxide the widest gap of these, and is the least suited to the metal. The learned potential PET-MAD relaxed 27 starts at this site. r²SCAN relaxed 3 of the resulting forms. Before r²SCAN's lowest form was chosen, another learned potential relaxed 64 distortions of the best so far, which gave no new form to try. The lattice is the clean stack's. Every formation energy includes r²SCAN's step to a 4×4×1 mesh, which is +0.03 eV. The oxide's band edges are its bulk's in the same functional, lined up by the potential at its inner atoms. A glass's lie in the tails of its bands. The cell is neutral, so any charge on the defect comes from the electrodes, whose Fermi level sets it. Every value is for this cell's 10.5 × 10¹³ defects per cm², with no correction to a lone defect. Inside the oxide that density favours smaller charges, lowers a positive defect's levels and raises a negative one's. No value has vibrations or temperature.", "known_errors": "Against 10 measured barriers for electrons, in stacks with stoichiometric interfaces, HSE06 was 1.34 eV off on average (42% of their size), mostly too low. That failed our check, as it did no better between like cases than predicting no change. Against 8 measured barriers for electrons, in stacks with oxidised interfaces, HSE06 was 0.80 eV off on average (25% of their size), mostly too low. That failed our check, as it did no better between like cases than predicting no change. A defect's shift of the barrier had the measured sign in 9 of 9 cases in HSE06, as a median over sites, though 7 of those medians were under 0.1 eV. No formation energy or size of a shift was checked. Where this model's barriers differ from a real gate's, a defect inside the oxide can take another charge there, and its energy differs by about its charge times that. In r²SCAN, doubling the cell's area (at one k-point) lowered the formation energies of charged defects inside the oxide by 0.07 to 0.21 eV in HfO₂ (four cases, averaging 3.5% of their mean size) and by 0.4 to 0.5 eV in SiO₂ (three, 23%). It moved two in amorphous Al₂O₃ by −0.1 and +0.7 eV, the second of which had rebuilt the small cell's glass, and two at an interface by up to 0.06 eV. A harder search, from other random starts, agreed within 0.02 eV in 22 of 23 sampled cases, and lowered one O vacancy in a glass by 1.4 eV (23%). Both used only PET-MAD. Further starts from another learned potential lowered 5 of 50 cases by over 0.1 eV, by a median of 0.4 eV (19%) and up to 4.8, and the method says whether this case had those. No search annealed, so a lower form can still be missed, above all in a glass.", "notes": ["In every relaxation with r²SCAN the atom left this region, so those values are of what it became.", "With a free spin HSE06 makes a false magnet of this electrode (0.30 μB on its average atom), so its values here have no spin."], "conventions": "A formation energy exchanges atoms with Cl₂ molecules and O₂ molecules. Edges and peaks count from the Fermi level, and the near atoms' places from the defect, with z rising through the oxide from interface 1 to 2. The barrier runs from the Fermi level to the oxide's conduction edge. The bands' shift fades towards a far electrode because the two are shorted. The barrier's shift follows that of the bands back to the nearer interface, and a positive one raises the electrode's effective work function. A peak is one in the density of Kohn–Sham states on the oxide's atoms near the defect, between −5 and +2.8 eV, and isn't a charge transition level. An orbital of both spins that lay wholly on those atoms would count as two states.", "the_site_in_the_clean_stack_in_r²SCAN": [{"atom": "O103", "bonds_angstrom": ["Al 1.74", "Al 1.79", "Ru 2.11"], "bader_charge": -1.57}], "agreement_of_the_functionals": {"formation_energy": "the same sign in all, with a spread of 0.39 eV, or 30% of its mean size", "shift_of_the_barrier": "the same sign in all, with a spread of 0.02 eV, or 4% of its mean size"}, "relaxed_structure": {"r²SCAN": {"bonds_angstrom": {"Cl216": {"Ru66": 2.47, "Ru69": 2.49, "Ru70": 2.6}}, "broken_bonds_angstrom": {"Al115–O173": 2.98}, "largest_move_of_a_host_atom_angstrom": {"within 5 Å": 0.75, "beyond": 0.24}, "near_atoms_angstrom": {"Cl216": [0.0, 0.0, 0.0], "Ru66": [1.34, -0.53, -2.01], "Ru69": [-0.51, 1.44, -1.97], "Ru70": [-1.26, -1.16, -1.96], "O166": [-2.37, -1.39, 1.78], "O139": [0.2, -3.04, 1.56], "O143": [0.34, 2.0, 2.78], "Ru65": [2.15, 2.09, -2.0], "Al153": [-3.61, -0.92, 0.4], "Ru67": [0.64, -3.12, -2.0], "Al79": [-1.52, -2.95, 1.8], "Ru73": [-3.12, 0.8, -1.98], "O132": [3.53, 1.64, -0.48], "O78": [3.27, 0.37, 2.38], "O97": [-2.5, 1.06, 3.03], "Al188": [2.0, 1.37, 3.27], "O173": [-1.89, 3.15, 1.8]}}}, "electrons": {"HSE06": {"those_edges_as_the_layer_of_defects_shifts_them_eV": {"valence": -3.27, "conduction": 2.17}, "peaks_that_it_adds_in_that_gap": "none found", "bader_electrons_gained_by_the_electrode": 0.7, "bader_charges": {"Cl216": -0.53, "Ru66": 0.1, "Ru69": 0.09, "Ru70": 0.05}, "their_changes_from_the_clean_stack": {"Ru66": 0.13, "Ru69": 0.09, "Ru70": 0.13}, "shift_of_the_oxide's_bands_eV_by_distance_from_that_interface": {"4 Å": -0.27, "7 Å": -0.33, "10 Å": -0.29, "12 Å": -0.18, "15 Å": -0.08}}, "LAK": {"those_edges_as_the_layer_of_defects_shifts_them_eV": {"valence": -2.67, "conduction": 1.81}, "peaks_that_it_adds_in_that_gap": "none found", "bader_electrons_gained_by_the_electrode": 0.68, "bader_charges": {"Cl216": -0.59, "Ru66": 0.11, "Ru69": 0.1, "Ru70": 0.07}, "their_changes_from_the_clean_stack": {"Ru66": 0.15, "Ru69": 0.11, "Ru70": 0.14}, "spin_on_the_near_atoms_muB": 0.01, "shift_of_the_oxide's_bands_eV_by_distance_from_that_interface": {"4 Å": -0.26, "7 Å": -0.33, "10 Å": -0.29, "12 Å": -0.18, "15 Å": -0.08}}, "r²SCAN": {"those_edges_as_the_layer_of_defects_shifts_them_eV": {"valence": -2.57, "conduction": 1.8}, "peaks_that_it_adds_in_that_gap": "none found", "bader_electrons_gained_by_the_electrode": 0.69, "bader_charges": {"Cl216": -0.54, "Ru66": 0.1, "Ru69": 0.09, "Ru70": 0.06}, "their_changes_from_the_clean_stack": {"Ru66": 0.13, "Ru69": 0.1, "Ru70": 0.14}, "spin_on_the_near_atoms_muB": 0.0, "shift_of_the_oxide's_bands_eV_by_distance_from_that_interface": {"4 Å": -0.27, "7 Å": -0.33, "10 Å": -0.29, "12 Å": -0.18, "15 Å": -0.08}}, "PBEsol": {"those_edges_as_the_layer_of_defects_shifts_them_eV": {"valence": -2.24, "conduction": 1.38}, "peaks_that_it_adds_in_that_gap": "none found", "bader_electrons_gained_by_the_electrode": 0.62, "bader_charges": {"Cl216": -0.48, "Ru66": 0.09, "Ru69": 0.08, "Ru70": 0.05}, "their_changes_from_the_clean_stack": {"Ru66": 0.12, "Ru69": 0.08, "Ru70": 0.13}, "spin_on_the_near_atoms_muB": 0.0, "shift_of_the_oxide's_bands_eV_by_distance_from_that_interface": {"4 Å": -0.26, "7 Å": -0.31, "10 Å": -0.27, "12 Å": -0.17, "15 Å": -0.08}}}, "run_times": ["search of the defect's forms with the learned potential PET-MAD (215 atoms): 282 s on 16 vCPUs (Intel Xeon).", "relaxation with r²SCAN, 4 runs (215 atoms): 51 to 319 s each on 16 vCPUs (AMD EPYC, Intel Xeon 6975P-C, Intel Xeon Platinum 8488C).", "single point with r²SCAN, 4 runs (215 atoms): 232 to 1,230 s each on 16 vCPUs (AMD EPYC, Intel Xeon, Intel Xeon 6975P-C).", "relaxations with a learned potential, and not DFT (215 atoms): 11 s on one shared H100.", "single point with HSE06 (215 atoms): 897 s on one H200.", "single point with HSE06 (215 atoms): 46 s on one H100.", "single point with HSE06 (215 atoms): 2,933 s on 32 vCPUs (AMD EPYC 9755).", "single point with LAK, 2 runs (215 atoms): 1,353 to 2,373 s each on 16 vCPUs (AMD EPYC, Intel Xeon).", "single point with PBEsol, 2 runs (215 atoms): 260 to 1,167 s each on 16 vCPUs (AMD EPYC, AMD EPYC 9755)."]}